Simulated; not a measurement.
{"material": "amorphous Al₅₇B₃₅Si₈ oxide", "family": "silicate glasses and oxynitrides", "design": {"base": "Al", "second": "Si", "second_percent": 8, "third": "B", "third_percent": 35, "fourth": null, "fourth_percent": 0, "nitrogen": 0}, "nominal_atomic_percent": {"Al": 22.44, "B": 13.78, "O": 60.63, "Si": 3.15}, "method": "One cell of this glass, which learned potentials quenched from the melt and DFT then relaxed. One cell's values scatter about the glass's. Springs kept the hot anions from pairing. So fast a quench leaves more disorder than a real glass has, and the composition may really crystallise or unmix. VASP then calculated the cells in r²SCAN+rVV10 at one k-point, without spin. A cell counts as relaxed if no force is over 0.15 eV/Å. A learned potential proposes how the ions follow a strain or a field, and directions in which it slides are pinned. That can leave one cell's modulus a fifth too high. The moduli are Voigt's averages, an upper bound. Neighbours are counted within 1.32 times the cation's usual distance to its three nearest anions, and their means are over the cations. The mean bond length averages each kind of bond's median. The formation energy is from the elements' crystals and molecules, whose runs had their own cutoff and k-meshes, with no correction. The electrons' responses are plain r²SCAN's. The spectrum is of independent electrons on a finer mesh, with the empty bands raised by HSE06's shift. Tauc's line is fitted where α is 30,000 to 200,000 per cm, and no gap is given where it ends well below the cells' lowest transitions. The index is at 633 nm, from ε∞ in a finite field, with that spectrum's dispersion.", "check_against_measurements": {"summary": "Against measurements on dense films and bulk glasses of oxides and oxynitrides, this method's mean error, and its root-mean-square error in a change, were: density 1% low and 5% (45 cases); Young's modulus 18% low and 21% (29 cases); index 1% high and 3% (34 cases); dielectric constant κ 3% low and 37% (76 cases); Tauc gap 13% low and 23% (31 cases, and 1 with no value). Over amorphous materials of all sorts, they were 1% high and 2% for 50 bond lengths, and 1% high and 13% for 53 coordination numbers. No formation energy or thermal conductivity was compared.", "properties": {"density": {"bar": "met", "least_change_taken_as_resolved": "12%"}, "Young's modulus": {"bar": "missed, with an error in a change of 21% (23% among films), against a bar of 11% and 64% for predicting no change", "least_change_taken_as_resolved": "26%"}, "refractive index": {"bar": "missed, with an error in a change of 4.1% among films, against a bar of 3.5% and 19% for predicting no change", "least_change_taken_as_resolved": "7%"}, "dielectric constant κ": {"bar": "missed, with an error in a change of 37% (45% among films), against a bar of 15% and 90% for predicting no change", "least_change_taken_as_resolved": "45%"}, "Tauc gap": {"bar": "missed, with an error in a change of 23%, against a bar of 9% and 39% for predicting no change", "least_change_taken_as_resolved": "26%"}, "mean bond length": {"bar": "missed, with an error in a change of 2.7% among films, against a bar of 2% and 22% for predicting no change", "least_change_taken_as_resolved": "4%"}, "mean coordination number": {"bar": "missed, with an error in a change of 13% (15% among films), against a bar of 10% and 69% for predicting no change", "least_change_taken_as_resolved": "17%"}}}, "atoms_in_the_cell": {"Al": 23, "B": 13, "O": 62, "Si": 4}, "density_g_per_cm3": 2.657, "youngs_modulus_gpa": 104.934, "mean_coordination": 4.075, "mean_bond_length_angstrom": 1.694, "formation_energy_ev_per_atom": -2.944, "bulk_modulus_gpa": 66.008, "shear_modulus_gpa": 42.482, "failures": [], "structure_from_the_learned_potential": {"cubic_cell_side_angstrom": 10.522, "positions_angstrom": {"Al": [[9.128, 10.119, 2.2], [3.912, 8.912, 7.893], [4.985, 8.267, 2.14], [1.603, 0.278, 8.173], [4.78, 7.132, 10.017], [6.94, 0.273, 3.56], [1.763, 7.801, 8.997], [8.309, 3.094, 3.487], [10.017, 10.067, 5.237], [5.955, 4.263, 6.564], [7.933, 9.642, 7.641], [1.148, 1.0, 0.337], [6.051, 6.101, 4.354], [4.767, 9.887, 4.896], [4.349, 3.796, 4.503], [3.93, 9.767, 10.478], [3.066, 3.197, 7.365], [7.345, 1.284, 6.091], [7.266, 5.155, 9.523], [0.672, 1.79, 3.367], [7.296, 7.639, 0.576], [7.392, 1.872, 0.56], [2.87, 10.468, 2.882]], "B": [[9.613, 1.768, 9.049], [8.341, 3.34, 7.681], [9.418, 5.358, 3.776], [2.916, 3.705, 2.466], [7.481, 8.036, 3.435], [4.639, 4.332, 9.153], [6.44, 3.995, 1.405], [5.895, 0.505, 8.927], [9.219, 5.584, 1.283], [1.461, 1.345, 6.033], [1.595, 5.614, 7.319], [4.335, 5.374, 1.158], [3.395, 6.553, 4.176]], "O": [[0.647, 0.313, 6.398], [10.435, 5.03, 1.01], [4.44, 5.271, 10.157], [5.983, 0.582, 5.187], [1.38, 2.071, 4.932], [2.369, 1.568, 7.115], [8.721, 8.665, 0.949], [4.428, 3.34, 6.217], [0.022, 8.461, 5.081], [8.717, 5.53, 2.558], [3.568, 9.473, 1.691], [3.815, 3.318, 8.915], [3.309, 8.237, 9.761], [0.958, 6.446, 6.42], [3.793, 2.898, 3.138], [6.056, 4.334, 4.582], [4.636, 7.126, 3.802], [6.786, 3.771, 0.088], [7.109, 3.053, 2.162], [6.79, 7.604, 2.292], [9.261, 2.323, 7.829], [3.39, 5.255, 4.502], [10.171, 0.28, 3.596], [7.225, 8.121, 7.313], [1.846, 4.332, 7.019], [0.945, 2.729, 0.306], [5.553, 4.879, 1.858], [5.835, 6.106, 6.177], [5.536, 9.631, 3.303], [1.965, 6.188, 8.493], [0.401, 8.233, 9.901], [8.855, 9.592, 9.061], [10.326, 10.374, 0.824], [2.17, 9.136, 7.756], [8.131, 9.272, 3.518], [10.502, 6.124, 3.967], [9.852, 2.752, 2.483], [8.85, 1.919, 10.141], [4.83, 8.741, 6.265], [7.309, 3.021, 6.753], [8.947, 4.35, 4.531], [4.304, 6.805, 1.257], [5.756, 4.604, 8.347], [3.161, 10.356, 4.535], [2.468, 0.268, 9.922], [7.68, 0.627, 1.897], [7.399, 7.213, 4.479], [1.728, 0.975, 2.138], [2.295, 7.358, 4.273], [3.176, 4.68, 1.587], [0.261, 1.004, 9.084], [4.754, 7.355, 8.156], [8.43, 6.068, 0.309], [5.576, 8.75, 0.38], [4.733, 10.23, 8.802], [8.362, 4.502, 8.326], [8.553, 10.415, 6.195], [1.543, 3.512, 2.716], [6.099, 1.105, 10.105], [7.923, 1.658, 4.376], [6.768, 0.498, 7.836], [6.522, 6.744, 9.795]], "Si": [[0.813, 7.093, 4.968], [0.421, 3.601, 1.498], [5.823, 7.524, 6.947], [9.751, 9.201, 10.306]]}}, "structure_relaxed_by_dft": {"cubic_cell_side_angstrom": 10.525, "positions_angstrom": {"Al": [[9.131, 10.127, 2.214], [3.911, 8.92, 7.896], [4.991, 8.269, 2.145], [1.599, 0.273, 8.179], [4.774, 7.13, 10.013], [6.941, 0.27, 3.568], [1.764, 7.807, 9.009], [8.315, 3.075, 3.48], [10.019, 10.063, 5.241], [5.963, 4.263, 6.559], [7.937, 9.649, 7.643], [1.15, 0.998, 0.34], [6.043, 6.093, 4.347], [4.765, 9.898, 4.898], [4.34, 3.784, 4.516], [3.933, 9.776, 10.482], [3.082, 3.176, 7.388], [7.349, 1.289, 6.094], [7.279, 5.171, 9.513], [0.679, 1.792, 3.37], [7.285, 7.66, 0.567], [7.395, 1.87, 0.571], [2.86, 10.458, 2.88]], "B": [[9.617, 1.767, 9.058], [8.356, 3.352, 7.676], [9.413, 5.369, 3.772], [2.913, 3.699, 2.466], [7.484, 8.032, 3.434], [4.657, 4.32, 9.16], [6.447, 4.011, 1.4], [5.897, 0.517, 8.936], [9.217, 5.604, 1.277], [1.46, 1.344, 6.038], [1.607, 5.603, 7.333], [4.326, 5.38, 1.16], [3.393, 6.556, 4.166]], "O": [[0.647, 0.306, 6.403], [10.43, 5.029, 1.013], [4.436, 5.268, 10.157], [5.979, 0.584, 5.201], [1.377, 2.077, 4.938], [2.374, 1.559, 7.127], [8.717, 8.676, 0.959], [4.429, 3.341, 6.23], [0.013, 8.453, 5.095], [8.718, 5.572, 2.553], [3.572, 9.47, 1.692], [3.85, 3.28, 8.934], [3.317, 8.248, 9.756], [0.985, 6.432, 6.412], [3.789, 2.892, 3.144], [6.047, 4.328, 4.588], [4.638, 7.134, 3.793], [6.8, 3.795, 0.082], [7.117, 3.063, 2.156], [6.787, 7.609, 2.285], [9.276, 2.331, 7.834], [3.402, 5.255, 4.49], [10.179, 0.281, 3.605], [7.225, 8.132, 7.302], [1.862, 4.313, 7.052], [0.952, 2.728, 0.292], [5.548, 4.884, 1.863], [5.836, 6.107, 6.176], [5.539, 9.636, 3.307], [1.961, 6.193, 8.51], [0.41, 8.249, 9.92], [8.842, 9.582, 9.073], [10.324, 10.384, 0.835], [2.166, 9.137, 7.763], [8.13, 9.273, 3.524], [10.509, 6.122, 3.965], [9.851, 2.743, 2.473], [8.848, 1.923, 10.147], [4.828, 8.746, 6.262], [7.317, 3.025, 6.751], [8.941, 4.346, 4.511], [4.298, 6.814, 1.255], [5.762, 4.61, 8.341], [3.154, 10.353, 4.533], [2.468, 0.264, 9.931], [7.681, 0.631, 1.904], [7.399, 7.198, 4.473], [1.727, 0.969, 2.138], [2.288, 7.357, 4.253], [3.167, 4.683, 1.592], [0.254, 0.983, 9.096], [4.759, 7.367, 8.155], [8.436, 6.091, 0.294], [5.579, 8.756, 0.376], [4.735, 10.24, 8.801], [8.374, 4.521, 8.314], [8.559, 10.424, 6.201], [1.536, 3.503, 2.71], [6.098, 1.116, 10.119], [7.919, 1.653, 4.379], [6.778, 0.506, 7.846], [6.515, 6.748, 9.795]], "Si": [[0.813, 7.09, 4.968], [0.419, 3.596, 1.485], [5.822, 7.528, 6.941], [9.751, 9.208, 10.318]]}}, "run_times": ["melt and quench on the learned potential PET-MAD-S 1.6 (with VASP's single points, to correct its pressure), 6 runs (99 to 102 atoms): 2,684 to 7,540 s each on 4 vCPUs (AMD EPYC, Intel Xeon).", "r²SCAN+rVV10 relaxation in VASP, 6 runs (99 to 102 atoms): 184 to 380 s each on 16 vCPUs (AMD EPYC, Intel Xeon).", "r²SCAN response to a field in VASP, 4 runs (99 atoms): 512 to 1,149 s each on 16 vCPUs (AMD EPYC).", "r²SCAN+rVV10 force constants in VASP, 4 runs (99 atoms): 500 to 594 s each on 16 vCPUs (AMD EPYC).", "r²SCAN+rVV10 elastic constants in VASP, 5 runs (99 to 102 atoms): 568 to 867 s each on 16 vCPUs (AMD EPYC, Intel Xeon).", "HSE06 levels in VASP, 4 runs (99 atoms): 97 to 140 s each on 16 vCPUs (AMD EPYC, Intel Xeon).", "r²SCAN optical spectrum in VASP, 4 runs (99 atoms): 216 to 522 s each on 16 vCPUs (AMD EPYC, Intel Xeon).", "r²SCAN+rVV10 elastic constants in VASP, with no result: 701 s on 16 vCPUs (AMD EPYC)."]}